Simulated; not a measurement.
{"formula": "HfGa2", "space_group": "I4_1/amd", "property": "Raman spectrum", "method": {"name": "harmonic modes at Γ, from force constants by perturbation theory in r²SCAN", "program": "The DFT code, with our own scripts for the modes and their symmetries", "known_error": "In our tests on 8 metals, half of 23 measured Raman lines were met within 2.1%, but three were 13 to 15% off."}, "notes": ["The lines' areas aren't calculated.", "The k-points can move a metal's low modes far: in our tests a denser mesh raised one by half in one metal, and made a large imaginary one real in another.", "The values leave out spin–orbit coupling."], "caution": "Some of these results are doubtful; see the notes after them.", "values": {"lines_allowed_by_symmetry": 12, "strongest_line_cm-1": null, "strongest_line_percent_of_area": null, "strongest_line_efficiency_1e-9_per_cm_per_sr": null, "total_efficiency_1e-9_per_cm_per_sr": null, "lines": [{"frequency_cm-1": 67, "symmetry": "Eg", "kinetic_energy_and_motion": "Ga 60%, Hf 40%"}, {"frequency_cm-1": 95, "symmetry": "B1g", "kinetic_energy_and_motion": "Hf 69%, Ga 31%"}, {"frequency_cm-1": 110, "symmetry": "Eg", "kinetic_energy_and_motion": "Ga 54%, Hf 46%"}, {"frequency_cm-1": 117, "symmetry": "Eg", "kinetic_energy_and_motion": "Hf 60%, Ga 40%"}, {"frequency_cm-1": 135, "symmetry": "A1g", "kinetic_energy_and_motion": "Hf 59%, Ga 41%"}, {"frequency_cm-1": 145, "symmetry": "B1g", "kinetic_energy_and_motion": "Ga 100%"}, {"frequency_cm-1": 168, "symmetry": "A1g", "kinetic_energy_and_motion": "Ga 62%, Hf 38%"}, {"frequency_cm-1": 171, "symmetry": "A1g", "kinetic_energy_and_motion": "Ga 97%"}, {"frequency_cm-1": 178, "symmetry": "Eg", "kinetic_energy_and_motion": "Ga 90%"}, {"frequency_cm-1": 197, "symmetry": "Eg", "kinetic_energy_and_motion": "Ga 78%, Hf 22%"}, {"frequency_cm-1": 211, "symmetry": "B1g", "kinetic_energy_and_motion": "Ga 69%, Hf 31%"}, {"frequency_cm-1": 222, "symmetry": "Eg", "kinetic_energy_and_motion": "Ga 78%, Hf 22%"}], "optical_modes_by_where_symmetry_allows_them": {"Raman": "3A1g + 3B1g + 6Eg", "infrared": "2A2u + 5Eu", "neither Raman nor infrared": "3B2u"}}, "structure": {"origin_choice": 2, "cell": {"a": 4.032, "c": 25.369}, "sites": [["Hf", "8e", 0, 0.25, 0.2997], ["Ga", "8e", 0, 0.25, 0.1242], ["Ga", "8e", 0, 0.25, 0.7865]], "relaxed_in": "r²SCAN", "starting_structure": "a measured one from the Crystallography Open Database"}, "ground_state": {"method": "r²SCAN", "program": "dft", "energy_above_hull_meV_per_atom": 0, "magnetic_order": "none"}, "notes_on_the_results": {"notes": ["In r²SCAN the crystal has no gap, so any laser would be in resonance.", "A separate calculation of its harmonic spectrum, by frozen waves, found no imaginary mode at its own wavevectors."]}, "run_times": {"this_property": ["r²SCAN DFPT Γ-point phonons with their ground state (12 atoms, 576 k-points): 53 min on 16 vCPUs (AMD EPYC)."]}}